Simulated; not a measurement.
{"material": "KSbO₃/KTaO₃ on BaTiO₃(001)", "family": "junctions of perovskite oxides", "design": {"substrate": "BaTiO3", "face": "001", "first": "KSbO3", "second": "KTaO3"}, "method": "PAW at 520 eV. Each layer is relaxed in r²SCAN as a strained bulk crystal. Its band edges are those of a dielectric-dependent hybrid, which is PBE0 with its share of exact exchange set once to the inverse of the layer's electronic permittivity in r²SCAN. r²SCAN adds the shifts from a finer k-mesh and from spin–orbit coupling. The potentials at the atoms of an r²SCAN superlattice line up the two layers, whose middles are held while the interfaces relax, and the barriers are the mean of its two interfaces'.", "check_against_measurements": {"summary": "The barrier for holes was compared with five measured junctions (Schafranek et al., 2011; Treske et al., 2015; Baniecki et al., 2017; Kim et al., 2019; Hoffmann et al., 2026), which are too few for a verdict. Two of the five are photoemission values that their authors think 0.3 and 0.4 eV too small, and two more junctions were left out since laboratories disagree. Its mean error was 0.58 eV in a value, more than the measured values' mean size of 0.34 eV, and 0.43 eV in a change between two junctions, which beats predicting no change (0.73 eV) only through one of the five. Two barriers calculated as 1.1 eV were measured as 0.16 and 0.30 eV, and one calculated as −0.54 eV as 0.15 eV. HSE06, which hadn't been chosen beforehand, did better on the same five, with 0.37 eV in a value and 0.16 eV in a change. The barrier for electrons did worse than predicting no change, with a mean error of 1.2 eV on six junctions, whose values were derived from valence offsets and gaps, or from tunnelling fits that their authors call underestimates (Kim et al., 2017 and 2019; Cho et al., 2021). Alloys and the gaps are unchecked.", "properties": {"barrier for holes": {"bar": "missed, with too few cases, an error in a change of 0.43 eV, against a bar of 0.35 and 0.73 for predicting no change, and an error in a value of 0.58 eV, against a bar of 0.17", "least_change_taken_as_resolved": "0.75 eV"}}, "failed": {"barrier for electrons": "an error in a change of 0.83 eV, against a bar of 0.13 and 0.27 for predicting no change"}}, "no_result": "A layer has next to no gap in r²SCAN, so it has no permittivity to set the hybrid by.", "run_times": ["r²SCAN relaxation of a strained layer in the DFT code, 4 runs (20 atoms): 31 to 133 s each on 16 vCPUs (AMD EPYC, Intel Xeon).", "r²SCAN bands and permittivity of a strained layer in the DFT code, with no result: 10 s on 16 vCPUs (AMD EPYC).", "r²SCAN bands and permittivity of a strained layer in the DFT code (20 atoms): 79 s on 16 vCPUs (Intel Xeon).", "r²SCAN relaxation of the superlattice (120 atoms): 222 s on 16 vCPUs (AMD EPYC)."]}